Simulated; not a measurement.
{"formula": "Hf4NbRu5", "space_group": "P4/mmm", "property": "electric field gradients and quadrupole couplings", "method": {"name": "r²SCAN", "program": "dft", "known_error": "In our tests on 74 crystals, 83 quadrupole couplings of various elements lay typically 10% from the measured ones, and within 25% four times in five, though small ones can be far off."}, "notes": ["The gradients are for atoms at rest. Vzz is the tensor's principal value of largest size. A coupling is the size of eQVzz/h, for the isotope's tabulated quadrupole moment Q (Stone, IAEA, INDC(NDS)-0833, 2021). A site's number counts its element's sites in the structure's order.", "Spin–orbit coupling is left out, which can move the gradients at and beside Hf. In our tests it moved some heavy elements' by next to nothing, and Bi's in Bi₂Se₃ by over half."], "caution": "Some of these results are doubtful; see the notes after them.", "structure": {"cell": {"a": 3.215, "c": 16.065}, "sites": [["Hf", "2g", 0, 0, 0.1981], ["Hf", "2g", 0, 0, 0.3993], ["Nb", "1a", 0, 0, 0], ["Ru", "1d", 0.5, 0.5, 0.5], ["Ru", "2h", 0.5, 0.5, 0.0973], ["Ru", "2h", 0.5, 0.5, 0.2983]], "relaxed_in": "r²SCAN", "starting_structure": "a calculated one from the Alexandria database"}, "values": {"sites": {"Hf1": {"Vzz_1e21_V_per_m2": null}, "Hf2": {"Vzz_1e21_V_per_m2": null}, "Nb": {"Vzz_1e21_V_per_m2": 0.58, "asymmetry": 0.0, "Vzz_axis": "along c", "isotope": "93Nb", "quadrupole_coupling_size_MHz": 4.52, "highest_NQR_line_MHz": 0.753}, "Ru1": {"Vzz_1e21_V_per_m2": 1.27, "asymmetry": 0.0, "isotope": "101Ru", "quadrupole_coupling_size_MHz": 14.1, "highest_NQR_line_MHz": 4.22}, "Ru2": {"Vzz_1e21_V_per_m2": -1.81, "asymmetry": 0.0, "isotope": "101Ru", "quadrupole_coupling_size_MHz": 20.1, "highest_NQR_line_MHz": 6.03}, "Ru3": {"Vzz_1e21_V_per_m2": 1.5, "asymmetry": 0.0, "isotope": "101Ru", "quadrupole_coupling_size_MHz": 16.7, "highest_NQR_line_MHz": 5.02}}}, "ground_state": {"method": "r²SCAN", "program": "dft", "energy_above_hull_meV_per_atom": 21, "magnetic_order": "none"}, "notes_on_the_results": {"notes": ["In 10²¹ V/m², Vzz comes out as −0.1 (asymmetry 0.00) at Hf1 and −0.42 (asymmetry 0.00) at Hf2. That isn't given as a value, since it changes much with the k-points.", "By Löwdin's projections, Nb's d orbitals hold 4.09 electrons, and dxy + dx²−y² − (dxz + dyz)/2 − dz² is +0.02, with z along the axis of Vzz. These counts move charge from anions to cations, so they compare only between sites with like neighbours, and to about 0.03 electron. A positive imbalance makes Vzz more positive, but uneven p orbitals, which aren't counted, often outweigh it.", "At Ru1, Ru2 and Ru3, a coarser mesh of k-points may change the gradient by up to a quarter, or by 0.04 × 10²¹ V/m² where it is small."]}, "run_times": {"this_property": ["r²SCAN single point with electric field gradients, 2 runs (10 atoms): 10 s (1,176 k-points) and 31 s (2,400 k-points) on 16 vCPUs.", "r²SCAN single point (10 atoms, 512 k-points): 57 s on 4 vCPUs (Intel Xeon).", "Together these used 15 vCPU-minutes."]}}